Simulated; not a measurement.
{"formula": "NaPbNpCl6", "space_group": "P-31c", "property": "refractive index and optical absorption", "method": {"name": "r²SCAN+rVV10 by independent particles, moved to HSE06's gap, without excitons, local fields, phonons or spin–orbit coupling", "program": "dft", "known_error": "We have no test on magnets, and in our tests on 54 other crystals with direct gaps over 1.2 eV, it missed the refractive index measured below the gap by 3% on average."}, "notes": ["Spin–orbit coupling, which is left out, splits a partly filled f shell, and may change the gap and this spectrum markedly.", "The onsets share the error of HSE06's gap. We have no test on such magnets, and in our tests on four magnetic dioxides of actinides HSE06 missed the measured gap by 0.3 eV on average.", "The remaining notes are on the crystal's structure and ground state.", "A partly filled 5f shell has several states in r²SCAN, and a calculation can end in one that is up to 0.1 eV per atom above the lowest, with another gap and another ranking of the magnetic orders.", "The ground state's moments on neptunium are the spins alone, without the orbital moments that spin–orbit coupling brings. The real moments on neptunium, and their order, may be quite different, or they may vanish.", "r²SCAN puts the filled 5f levels of neptunium too high and the empty ones too low, so the real gap may be much wider than r²SCAN's, as it was by 1.5 to 2 eV in our tests of three dioxides.", "With spin–orbit coupling a gap in r²SCAN+rVV10 is usually too narrow, so it needn't be nearer the real one than the gap without.", "r²SCAN+rVV10 can choose the wrong magnetic order, or give one to a crystal that really has none."], "caution": "Some of these results are doubtful; see the notes after them.", "values": {"refractive_index_at_long_wavelengths": 1.78, "electronic_permittivity": 3.16, "refractive_index_at_589_nm": 1.81, "refractive_index_at_589_nm_by_polarisation": {"across c": 1.83, "along c": 1.76}, "birefringence_at_long_wavelengths": 0.064, "birefringence_at_589_nm": 0.072, "abbe_number": 36, "onset_of_direct_absorption_at_1_per_μm_eV": 4.78, "onset_above_band_gap_eV": 1.06, "onset_of_direct_absorption_at_10_per_μm_eV": 5.11, "direct_absorption_at_589_nm_per_μm": 0, "efficiency_of_an_ideal_solar_cell_0.5_μm_thick_by_direct_absorption_percent": 0.0}, "structure": {"cell": {"a": 7.2, "c": 11.774}, "sites": [["Na", "2b", 0, 0, 0], ["Pb", "2c", "1/3", "2/3", 0.25], ["Np", "2d", "2/3", "1/3", 0.25], ["Cl", "12i", 0.0151, 0.3452, 0.6227]], "relaxed_in": "r²SCAN+rVV10", "starting_structure": "a calculated one from the Alexandria database"}, "ground_state": {"method": "r²SCAN+rVV10", "program": "dft", "energy_above_hull_meV_per_atom": 86, "magnetic_order": "antiferromagnetic"}, "notes_on_the_results": {"notes": ["Every transition is moved up by 1.82 eV, which makes the least direct gap 3.72 eV, as in HSE06. That is also its band gap.", "The transition across r²SCAN+rVV10's least direct gap is forbidden or nearly so: its Kane energy 2|p|²/m is under 0.01 eV. No transition at that point up to 3.0 eV higher has a mean Kane energy of 1 eV.", "Direct absorption that is under 1 per μm, but can still matter in a thick piece, begins at the least direct gap of 3.72 eV.", "Some polarisation reaches 1 per μm at 4.55 eV, and at 4.95 eV all of them do, a spread of 0.40 eV. By axis, it is first reached at 4.77 eV across c and 4.85 eV along c. In between, the strongest absorption falls back to 0.60 per μm, at 4.68 eV.", "Up to 11 eV, the mean ε₂, smoothed by 0.1 eV, has peaks of 1.4 at 5.3 eV, 5.2 at 7.6 eV and 6.7 at 8.4 eV.", "In a magnet one shift for all transitions is crude, and those within an ion's own shell, which colour many such crystals, are missing. Its magnetic order, with its orbitals, has less symmetry than the given structure, and so adds to any difference between polarisations. Domains, or warmth, would average that part out. With Pb and Np, spin–orbit coupling could lower the edge by anything from almost nothing to about 1.2 eV, and no value from this spectrum is corrected for that. If p, d or f levels of Pb and Np form a band edge, spin–orbit coupling mixes them, which can brighten a weak or forbidden transition, though not one that parity forbids, and can shrink the spread between polarisations. r²SCAN+rVV10 misplaces the f levels of Np, so the transitions from or to them are unreliable.", "The order of its spins splits polarisations that the given structure makes alike, so the spread of the onsets is unsure, and the birefringence may owe something to that order.", "The remaining notes are on the crystal's structure and ground state.", "In its magnetic order, a distortion strains the crystal by up to 0.5% and shifts atoms by up to 0.02 Å, which is averaged out in the structure that is given.", "The ground state's band edges weren't searched for again with spin–orbit coupling, so its gap with that may be too wide."]}, "run_times": {"this_property": ["HSE06 single point with band energies, 2 runs (36 atoms, 6 k-points, bands at 6 k-points, spin-polarised): 18 min to 1.7 h each on 32 vCPUs (Intel Xeon).", "PBEsol+U single point, 2 runs (36 atoms, 4 k-points, spin-polarised): 1.8 to 11 min each on 4 vCPUs (Intel Xeon).", "PBEsol+U search for the lowest filling of the orbitals (36 atoms, 4 k-points, spin-polarised, light settings): 17 min on 4 vCPUs (Intel Xeon).", "r²SCAN+rVV10 single point with independent-particle optics, 2 runs (36 atoms, 45 k-points, spin-polarised): 6.7 min (1 k-point for the optics, 115 empty bands) and 90 min (233 empty bands, k·p interpolation between the k-points) on 16 vCPUs (Intel Xeon).", "Together these used 92 vCPU-hours."]}}